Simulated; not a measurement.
{"formula": "YRhO3", "space_group": "Cmcm", "property": "refractive index and optical absorption", "method": {"name": "r²SCAN by independent particles, moved to HSE06's gap, without excitons, local fields, phonons or spin–orbit coupling", "program": "dft"}, "notes": ["If this gap lies between the filled and the empty d levels of Rh, excitations within that shell can absorb light far below it.", "The onsets share the error of HSE06's gap. In our tests on 13 compounds of Ru, Rh or Os without moments, to which it gave under 2.3 eV, HSE06's gap was always wider than the measured one, by 0.35 eV on average.", "Coordinates of k are in the reciprocal axes of the conventional cell.", "The remaining notes are on the crystal's structure and ground state.", "In our tests on compounds of Rh, Ir, Pd, Pt or Au with oxygen or a halogen, the gap in r²SCAN was typically 30 to 50% narrower than HSE06's, which may itself be too wide."], "caution": "Some of these results are doubtful; see the notes after them.", "structure": {"cell": {"a": 3.191, "b": 9.586, "c": 7.288}, "sites": [["Y", "4c", 0, 0.247, 0.25], ["Rh", "4a", 0, 0, 0], ["O", "4c", 0, 0.909, 0.25], ["O", "8f", 0, 0.3648, 0.5507]], "relaxed_in": "r²SCAN", "starting_structure": "a calculated one from the Alexandria database"}, "values": {"refractive_index_at_long_wavelengths": 2.41, "electronic_permittivity": 5.82, "refractive_index_at_589_nm": 2.51, "refractive_index_at_589_nm_by_polarisation": {"along a": 2.58, "along b": 2.45, "along c": 2.51}, "birefringence_at_long_wavelengths": 0.116, "birefringence_at_589_nm": 0.134, "abbe_number": 18, "onset_of_direct_absorption_at_1_per_μm_eV": 3.2, "onset_above_band_gap_eV": 0.18, "onset_of_direct_absorption_at_10_per_μm_eV": 3.9, "direct_absorption_at_589_nm_per_μm": 0, "efficiency_of_an_ideal_solar_cell_0.5_μm_thick_by_direct_absorption_percent": 2.6}, "ground_state": {"method": "r²SCAN", "program": "dft", "energy_above_hull_meV_per_atom": 30, "magnetic_order": "none"}, "notes_on_the_results": {"notes": ["The shift to HSE06's gap, of 1.67 eV, is probably set by d or f levels. It would then be false for the other transitions, and this spectrum far from the real one.", "Every transition is moved up by 1.67 eV, which makes the least direct gap 3.10 eV, as in HSE06. The band gap in HSE06 is 3.03 eV, and without phonons nothing is absorbed between the two.", "The transition across r²SCAN's least direct gap, at a point near k = (0.4, 1, 0), is forbidden or nearly so: its Kane energy 2|p|²/m is under 0.01 eV. No transition at that point up to 3.0 eV higher has a mean Kane energy of 1 eV.", "Some polarisation reaches 1 per μm at 3.16 eV, and at 3.37 eV all of them do, a spread of 0.20 eV. By axis, it is first reached at 3.16 eV along a, 3.23 eV along b and 3.37 eV along c.", "Up to 10 eV, the mean ε₂, smoothed by 0.1 eV, has 5 peaks, of which the lowest in energy and the most prominent are 4.0 at 4.5 eV, 4.7 at 5.2 eV, 9.1 at 6.6 eV and 7.9 at 7.4 eV.", "Sunlight (AM1.5G) offers 1.7 mA/cm² above the band gap of 3.03 eV, of which a film 500 nm thick on a mirror, with no reflection at its front, absorbs 1.1 by direct transitions. With only the radiative loss of a perfect absorber with that gap, a film's efficiency would be 2.6%. That is as uncertain as the absorption near the edge.", "The shift exceeds the gap that it corrects, so the strength of the absorption near the edge is uncertain.", "The remaining notes are on the crystal's structure and ground state.", "The crystal lies 30 meV per atom above another structure of this formula, one from the Materials Project in space group Pnma."], "on_the_method": {"known_error": "In our test on pyrite, in which so large a shift was set by d levels, this method put the edge of absorption over 1 eV too high."}}, "run_times": {"this_property": ["HSE06 single point with band energies (10 atoms, 144 k-points, bands at 4 k-points): 19 s on 16 vCPUs (AMD EPYC).", "r²SCAN single point with independent-particle optics (10 atoms, 144 k-points, 93 bands, k·p interpolation between the k-points): 51 s on 4 vCPUs (AMD EPYC).", "r²SCAN single point with independent-particle optics (10 atoms, 144 k-points, 1 k-point for the optics, 33 empty bands): 11 s on 4 vCPUs (AMD EPYC).", "Together these used 9.2 vCPU-minutes."]}}